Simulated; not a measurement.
{"formula": "Cd4Al6O12Se", "space_group": "I-43m", "property": "relaxed structure and formation energy", "method": {"name": "r²SCAN", "program": "dft", "known_error": "On oxides and halides in our tests, it missed measured formation enthalpies by 0.07 eV per atom and volumes by 1% on average. Its competing phases and elements may have used any of our builds. Put on one zero, their energies agreed within 0.13 meV per atom in nine of ten, but about one magnetic run in fifty ended in another state."}, "notes": ["A learned potential took the relaxation's first steps, and DFT finished it. No distortion of lower symmetry was looked for, except any that an order of spins or orbitals brings, so the crystal may be unstable against one.", "The hull is built from a list of measured and predicted phases of these elements, in the same method. Most of those were relaxed by a learned potential and then loosely by DFT, which in a few left the potential's cell as it was.", "Our list of phases has no other structure of this formula, so none was compared.", "The gap in r²SCAN is typically 20 to 30% too narrow, by our tests."], "structure": {"cell": {"a": 8.896}, "sites": [["Cd", "8c", 0.1713, 0.1713, 0.1713], ["Al", "12d", 0.25, 0.5, 0], ["O", "24g", 0.1416, 0.1416, 0.4157], ["Se", "2a", 0, 0, 0]], "relaxed_in": "r²SCAN", "before_relaxation": {"source": "a guess, made by putting other elements into another crystal's structure, and relaxing or resizing it with learned potentials", "space_group": "I-43m", "cell": {"a": 8.902}, "sites": [["Cd", "8c", 0.1714, 0.1714, 0.1714], ["Al", "12d", 0.25, 0.5, 0], ["O", "24g", 0.1415, 0.1415, 0.4156], ["Se", "2a", 0, 0, 0]]}}, "values": {"formation_energy_eV_per_atom": -2.563, "energy_above_hull_meV_per_atom": 0, "cohesive_energy_eV_per_atom": 5.28, "band_gap_eV": 3.22, "gap_is_direct": false, "least_direct_gap_eV": 3.25, "density_g_per_cm3": 4.16, "volume_Å3_per_atom": 15.31, "magnetic_order": "none", "dimensions_of_bonding": 3, "is_polar": false, "nearest_neighbours_Å": {"Al–O": 1.75, "Cd–O": 2.21, "Cd–Se": 2.64}, "neighbours": {"Cd": "3 O at 2.21 Å and 1 Se at 2.64 Å [CdO₃Se tetrahedron, angles 103 to 115°]", "Al": "4 O at 1.75 Å [AlO₄ tetrahedron]", "O": "2 Al at 1.75 Å (127° apart) and 1 Cd at 2.21 Å", "Se": "4 Cd at 2.64 Å"}, "shortest_distances_of_other_pairs_Å": {"Al–Al": 3.15, "Cd–Al": 3.37}, "lowest_mixture_of_other_formulas": [{"formula": "Al2O3", "space_group": "R-3c", "share_of_atoms": 0.652, "formation_energy_eV_per_atom": -3.308, "structure_is_from": "the Materials Project"}, {"formula": "CdO", "space_group": "Fm-3m", "share_of_atoms": 0.261, "formation_energy_eV_per_atom": -1.257, "structure_is_from": "the Materials Project"}, {"formula": "CdSe", "space_group": "P6_3mc", "share_of_atoms": 0.087, "formation_energy_eV_per_atom": -0.765, "structure_is_from": "the Materials Project"}], "energy_above_that_mixture_meV_per_atom": -11}, "notes_on_the_results": {"notes": ["Through its 3 O and 1 Se, Cd shares corners with 3 Cd (Cd–Se–Cd 109°) and 6 Al. Through its 4 O, Al shares corners with 4 Cd and 4 Al (Al–O–Al 127°).", "The formation energy is relative to hcp Cd, fcc Al, O₂ molecules and trigonal Se.", "The relaxed crystal is itself among the listed phases, one built by analogy with a form of Cd₄Al₆O₁₂S.", "No moments survive from a start with parallel spins.", "The band gap is indirect, from P to Γ. The least direct gap lies at Γ."]}, "run_times": {"relaxation_and_ground_state": ["The learned potential PET-MAD, first guess at the structure, which DFT may not use (23 atoms): 14 s on 4 vCPUs (Intel Xeon).", "r²SCAN single point, 2 runs (23 atoms): 25 s (3×3×3 k-mesh, spin-polarised) and 31 s (5×5×5 k-mesh) on 4 vCPUs (Intel Xeon).", "r²SCAN relaxation (23 atoms, 3×3×3 k-mesh, 5 steps): 24 s on 4 vCPUs (Intel Xeon).", "r²SCAN single point with band energies, 2 runs (23 atoms, 3×3×3 k-mesh): 26 s (bands at 12 k-points) and 29 s (bands at 20 k-points) on 4 vCPUs (Intel Xeon).", "Together these used 9.9 vCPU-minutes."]}}